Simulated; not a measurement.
{"formula": "Ta3Sb(PO4)6", "space_group": "R3", "property": "piezoelectric response", "method": {"name": "r²SCAN, from the Berry phases and stresses of strained cells, the Born charges and the vibrations at Γ, at 0 K", "program": "dft", "known_error": "In our tests of r²SCAN on three crystals like wurtzite, d₃₃ was 2 to 20% from the measured one, and a soft crystal's coefficients, or those whose electrons' and atoms' parts largely cancel, can be much further off."}, "notes": ["The coefficients are the independent ones of one domain, in Voigt's notation, with x along a and y in the plane of a and b. e is for a held strain, and d for a free crystal. Both change sign in the inverted crystal.", "The values leave out spin–orbit coupling.", "The remaining notes are on the crystal's structure and ground state.", "The gap in r²SCAN is typically 20 to 30% too narrow, by our tests."], "caution": "Some of these results are doubtful; see the notes after them.", "structure": {"cell": {"a": 8.726, "c": 22.379}, "sites": [["Ta", "3a", 0, 0, 0], ["Ta", "3a", 0, 0, 0.2175], ["Ta", "3a", 0, 0, 0.4986], ["Sb", "3a", 0, 0, 0.7191], ["P", "9b", 0.0006, 0.7153, 0.6074], ["P", "9b", 0.0235, 0.2802, 0.1077], ["O", "9b", 0.0204, 0.8249, 0.5507], ["O", "9b", 0.0458, 0.1951, 0.1646], ["O", "9b", 0.0753, 0.2074, 0.0529], ["O", "9b", 0.075, 0.494, 0.4365], ["O", "9b", 0.1501, 0.6848, 0.9294], ["O", "9b", 0.164, 0.4785, 0.1138], ["O", "9b", 0.1738, 0.7316, 0.3259], ["O", "9b", 0.1825, 0.729, 0.619]], "relaxed_in": "r²SCAN", "starting_structure": "a calculated one from the Materials Project"}, "values": {"largest_longitudinal_e_C_per_m2": 0.49, "largest_longitudinal_d_pC_per_N": 8.3, "largest_shear_d_pC_per_N": 16.9, "size_of_hydrostatic_d_pC_per_N": 0.9, "largest_longitudinal_g_mV_m_per_N": 70.9, "largest_thickness_coupling_k2_percent": 1.8, "largest_shear_thickness_coupling_k2_percent": null, "largest_clamped_film_e31f_C_per_m2": 0.61, "largest_harvesting_figure_GPa": 3.3, "e_C_per_m2": {"e11": -0.22, "e14": -0.03, "e15": -0.11, "e22": -0.39, "e31": -0.14, "e33": 0.05}, "d_pC_per_N": {"d11": -4.5, "d14": -3.0, "d15": 3.2, "d22": -6.9, "d31": -1.8, "d33": 2.8}, "elastic_constants_GPa": {"C11": 100, "C12": 38.0, "C13": 40.2, "C33": 70.2, "C44": 47.2, "C14": -16.7, "C15": 2.9}}, "ground_state": {"method": "r²SCAN", "program": "dft", "energy_above_hull_meV_per_atom": 0, "magnetic_order": "none"}, "notes_on_the_results": {"notes": ["The longitudinal e is largest in size along (x, y, z) = (−0.17, 0.96, 0.23), at −0.49 C/m². Of that, −0.03 comes from the electrons with the atoms held, and −0.46 from the atoms' shifts, to which the vibration at 83 cm⁻¹ (69% O, 12% Ta and 11% P, by kinetic energy) gives −0.37.", "A plate's most nearly longitudinal thickness vibration has a coupling k² of up to 1.8%, with the plate's normal along (x, y, z) = (−0.19, 0.98, 0.05). Along it, the static permittivity with the cell held is 12.4, and the stiffness against stretching is 104 GPa. A shear thickness vibration's k² is too unsure to count as a result, since a small error in the forces would change it by more than a quarter.", "In a film that its substrate holds in the plane, the transverse coefficient e₃₁,f, which is the charge on its faces for a stretch in the plane, is up to 0.61 C/m² in size, with the film's normal along (x, y, z) = (0.77, 0.63, 0.00). With that normal, e₃₁,f is −0.60 C/m² for a stretch along (x, y, z) = (−0.63, 0.77, 0.15), against −0.16 for one across that. Of the −0.60, −0.09 comes from the electrons with the atoms held, and −0.51 from the atoms' shifts, to which the vibration at 83 cm⁻¹ (69% O, 12% Ta and 11% P, by kinetic energy) gives −0.43. The harvesting figure e₃₁,f²/ε is up to 3.3 GPa, with the normal along (x, y, z) = (−0.16, 0.99, 0.05), where e₃₁,f is 0.61 C/m² in size and the film's relative permittivity is 12.6.", "In size, the largest longitudinal d is 8.3 pC/N, along (x, y, z) = (0.75, 0.65, 0.05). The largest voltage coefficient g of a plate with electrodes on its faces, which is d over the free crystal's permittivity, both along its normal, is 70.9 mV m/N, along (x, y, z) = (0.75, 0.65, 0.06). The largest shear coefficient of any cut is 16.9 pC/N in size, with the field along (x, y, z) = (0.32, 0.94, 0.09), and the shear in a plane that contains the field. The hydrostatic coefficient, which is the polarisation that an equal pressure on all sides gives, is 0.9 pC/N in size. For a field along the polar axis, in whichever sense gives the larger result, the least of the three principal strain coefficients is −1.8 pC/N.", "Those oversensitive figures came out as follows: the shear k² 4.2%."]}, "run_times": {"this_property": ["r²SCAN DFPT Γ-point phonons, permittivity and Born charges with their ground state (34 atoms, 3×3×3 k-mesh, further k-points of its own for the field's response): 2.8 min on 16 vCPUs (Intel Xeon).", "r²SCAN single point with Berry-phase polarisation (34 atoms, 3×3×3 k-mesh): 38 s on 4 vCPUs (Intel Xeon).", "r²SCAN single point with Berry-phase polarisation, 4 runs (34 atoms, 3×3×3 k-mesh): 14 to 25 s each on 16 vCPUs (Intel Xeon), summing to 78 s.", "Together these used 68 vCPU-minutes."]}}